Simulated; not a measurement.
{"subject": "a clean grain boundary", "material": "Os (hcp)", "boundary": "(21-34) twin boundary", "method": "Plane-wave PAW DFT in our DFT code, at 0 K, without vibrations or spin–orbit coupling. The cell is a periodic bicrystal of 72 atoms, with two equivalent boundaries about 13 Å apart. r²SCAN relaxed its atoms (to 0.01 eV/Å, from a shaken start in place of the program's test for saddles) and its third vector, with the other two held at r²SCAN's bulk lattice. The boundary's energy is the bicrystal's excess over the perfect crystal, on the same k-points in the plane. The work of separation is the energy to part one boundary into two faces in the same repeat, so it has no plastic work and no larger reconstruction. The faces are as the cut leaves them, and may keep part of the boundary. r²SCAN relaxed the faces on a coarser mesh, and their energy is on the bicrystal's. The values in PBEsol and RPBE are single points on r²SCAN's structures, scaled evenly to each method's own bulk volume. The bicrystal's mesh has 84 k-points, a Gaussian smearing of 0.15 eV is extrapolated to none, and the smooth cutoff's middle is 540 eV in r²SCAN, 450 eV in PBEsol and 450 eV in RPBE. The search for lower electronic states was on for these energies.", "search": "Potentials only proposed the structures. 735 trials, many with annealing, varied the grains' slide and the boundary's number of atoms, in repeats of up to 2 coincidence cells. Most ran on the learned potential NEP89, and the learned potential PET-MAD ranked the best. The first two searches, which were independent, ended on the same energy. r²SCAN relaxed 4 candidates, and this is the lowest that ended soundly, or the simplest within 0.003 J/m² plus 0.7% of it. The cut is the weakest that the potential found among 61 flat and wavy ones, with the two weakest compared in r²SCAN.", "lab_check": "This sort missed its lab check, of clean boundaries in metals. The median of three of our higher-energy boundaries stood for a polycrystal. The energies were measured hot, and ours are at 0 K. Works of separation are unchecked.", "our_tests": "These are of samples from all our crystals. Of 62 boundaries searched again, about three times as long and from other seeds, 4 fell by 3 to 5% in energy and no other by over 1%. In 30, grains 1.7 times as thick changed the energy by 1.3% on average (at most 6.5%), and the excess volume by 0.03 Å (10% of its mean). Relaxing 13 again, with no symmetry and the program's own tolerances and test for saddles, left 12 within 0.5%, while one grain of the other transformed. On six, VASP's r²SCAN was within 3% of our DFT code's in the work of separation, and in the energy within 4%, or 0.003 J/m² for a twin of 0.02.", "geometry": {"relation": "The upper grain is the lower one turned by 180° about the boundary's normal.", "disorientation_deg": 82, "lower_grain's_directions": {"x": "[01-1-1]"}, "r²SCAN_lattice_constants_A": [2.738, 2.738, 4.318], "in_series": ["twins by 180° about the boundary's normal"]}, "boundary_energy_J_m2": {"r²SCAN": 2.567, "PBEsol": 2.667, "RPBE": 2.351}, "work_of_separation_J_m2": {"r²SCAN": 5.66, "PBEsol": 5.97, "RPBE": 4.83}, "agreement": "The methods agree on the sign of the boundary's energy, and span 12% of r²SCAN's value. The methods agree on the sign of the work of separation, and span 20% of r²SCAN's value.", "r²SCAN_plain_faces": {"about": "r²SCAN relaxed the perfect crystal's slab, 14 Å thick or more and in its smallest repeat, at the flat cut on this plane that the potential found weakest. Where the grains' planes differ, it's the mean of their two slabs. The work to those faces is the work of that cleaving less the boundary's energy.", "work_of_cleaving_the_perfect_crystal_J_m2": 8.23, "work_of_separation_to_those_faces_J_m2": 5.66}, "r²SCAN_form": {"about": "A bond joins atoms within 3.28 Å. An atom is disturbed if its nearest shells, of twelve or more atoms, lie, as a root mean square, over a tenth of the shortest bond from their places in either grain. A hole's radius is the distance from its middle to the nearest nucleus. Counts are for one boundary.", "excess_volume_A3_per_A2": 0.33, "repeat_in_coincidence_cells": 1, "repeat's_area_A2": 40.7, "the_boundary's_plane_is": "a mirror", "disturbed_atoms_per_nm2": 24.6, "net_bonds_missing_per_nm2": 7.4, "bonds_cut_in_separation_per_nm2": 51.7, "shortest_distances_A": {"bicrystal": {"Os–Os": 2.46}, "bulk": {"Os–Os": 2.68}}, "roomiest_hole's_radius_A": {"bicrystal": 2.17, "bulk": 1.91}}, "r²SCAN_sites": {"about": "The 11 most disturbed of the boundary's unlike sites, and then the bulk's.", "columns": ["element", "height_over_the_boundary_A", "in_each_repeat", "bonds", "shortest_bond_A", "mean_bond_A", "voronoi_volume_A3", "bader_charge_e"], "rows": [["Os", 0.0, 1, 10, 2.49, 2.58, 13.1, 0.01], ["Os", 0.0, 1, 14, 2.73, 3.0, 17.7, 0.05], ["Os", 0.0, 1, 11, 2.61, 2.7, 14.7, -0.04], ["Os", 0.0, 1, 13, 2.63, 2.91, 17.1, -0.02], ["Os", 1.34, 2, 11, 2.56, 2.71, 14.8, 0.0], ["Os", 1.23, 2, 11, 2.46, 2.69, 14.2, -0.02], ["Os", 1.77, 2, 11, 2.54, 2.72, 15.0, -0.01], ["Os", 2.04, 2, 12, 2.49, 2.75, 14.4, -0.01], ["Os", 2.65, 2, 12, 2.59, 2.77, 14.8, -0.02], ["Os", 3.14, 2, 12, 2.58, 2.74, 14.4, 0.01], ["Os", 2.47, 2, 12, 2.61, 2.73, 14.3, -0.01], ["Os", "bulk", null, 12, 2.68, 2.71, 14.0, 0.0]]}, "r²SCAN_other_forms": [{"repeat_in_coincidence_cells": 1, "boundary_energy_J_m2": 2.654, "excess_volume_A3_per_A2": 0.34}, {"repeat_in_coincidence_cells": 2, "boundary_energy_J_m2": 2.693, "excess_volume_A3_per_A2": 0.33}], "r²SCAN_structure": {"about": "The relaxed bicrystal, in Cartesian Å. One boundary lies at z = 12.75, and the other at about 0.", "cell": [[6.413, 0.0, 0.0], [-2.907, 6.339, 0.0], [0.0, 0.0, 25.491]], "atoms": ["Os 1.52 4.43 0.00", "Os 2.48 0.02 0.00", "Os 4.21 4.17 0.00", "Os -0.20 2.45 0.00", "Os 6.28 0.05 1.23", "Os 4.15 1.75 1.34", "Os 1.57 2.06 1.77", "Os -0.40 3.86 2.04", "Os 3.37 4.01 2.47", "Os 1.30 5.76 2.65", "Os -1.32 6.10 3.14", "Os -0.45 1.48 3.40", "Os 3.35 1.65 3.87", "Os 1.31 3.41 4.09", "Os -1.33 3.71 4.53", "Os 3.06 5.41 4.73", "Os 0.45 5.66 5.23", "Os 1.31 1.04 5.47", "Os 5.10 1.32 5.91", "Os 3.05 3.05 6.13", "Os 0.45 3.29 6.61", "Os -1.59 5.02 6.84", "Os 2.20 5.30 7.28", "Os 3.06 0.68 7.52", "Os 0.45 0.93 8.01", "Os 4.83 2.63 8.21", "Os 2.19 2.93 8.65", "Os 0.15 4.69 8.87", "Os 3.96 4.86 9.35", "Os 4.83 0.24 9.61", "Os 2.21 0.58 10.10", "Os 0.14 2.33 10.28", "Os 3.91 2.48 10.71", "Os 1.94 4.28 10.97", "Os -0.64 4.59 11.40", "Os -2.78 6.29 11.52", "Os 1.99 1.90 12.75", "Os 1.02 6.32 12.75", "Os -0.71 2.17 12.75", "Os 3.71 3.89 12.75", "Os -2.78 6.29 13.97", "Os -0.64 4.59 14.09", "Os 1.94 4.28 14.52", "Os 3.91 2.48 14.79", "Os 0.14 2.33 15.21", "Os 2.21 0.58 15.39", "Os 4.83 0.24 15.88", "Os 3.96 4.86 16.14", "Os 0.15 4.69 16.62", "Os 2.19 2.93 16.84", "Os 4.83 2.63 17.28", "Os 0.45 0.93 17.48", "Os 3.06 0.68 17.97", "Os 2.20 5.30 18.21", "Os -1.59 5.02 18.65", "Os 0.45 3.29 18.88", "Os 3.05 3.05 19.36", "Os 5.10 1.32 19.58", "Os 1.31 1.04 20.02", "Os 0.45 5.66 20.26", "Os 3.06 5.41 20.76", "Os -1.33 3.71 20.96", "Os 1.31 3.41 21.40", "Os 3.35 1.65 21.62", "Os -0.45 1.48 22.09", "Os -1.32 6.10 22.35", "Os 1.30 5.76 22.84", "Os 3.37 4.01 23.02", "Os -0.40 3.86 23.45", "Os 1.57 2.06 23.72", "Os 4.15 1.75 24.15", "Os 6.28 0.05 24.26"]}, "run_times": ["search for the boundary's low forms, on the learned potential NEP89 (in LAMMPS) and the learned potential PET-MAD, 2 runs: 302 to 376 s each on 16 vCPUs (AMD EPYC, Intel Xeon).", "r²SCAN relaxation of the bulk, in our DFT code (2 atoms): 34 s on 16 vCPUs (AMD EPYC).", "r²SCAN relaxation of one form of the boundary, with single points of it and of the perfect crystal, in our DFT code, 3 runs (70 to 72 atoms): 361 to 1,479 s each on 16 vCPUs (AMD EPYC, Intel Xeon).", "r²SCAN relaxation of one form of the boundary, with single points of it and of the perfect crystal, in our DFT code (146 atoms): 550 s on 32 vCPUs (Intel Xeon).", "r²SCAN single points of the bicrystal and the perfect crystal, in our DFT code, 3 runs (72 to 146 atoms): 50 to 94 s each on one H100.", "search for the weakest cut, on the learned potential PET-MAD (72 atoms): 72 s on 16 vCPUs (AMD EPYC).", "r²SCAN relaxation and single point of the cleaved cell, in our DFT code, 2 runs (72 atoms): 1,916 to 3,086 s each on 16 vCPUs (Intel Xeon).", "PBEsol relaxation of the bulk, in our DFT code (2 atoms): 21 s on 16 vCPUs (AMD EPYC).", "PBEsol single points of the bicrystal and the perfect crystal, in our DFT code (72 atoms): 38 s on one H100.", "PBEsol single point of the cleaved cell, in our DFT code (72 atoms): 43 s on one H100.", "RPBE relaxation of the bulk, in our DFT code (2 atoms): 18 s on 16 vCPUs (AMD EPYC).", "RPBE single points of the bicrystal and the perfect crystal, in our DFT code (72 atoms): 35 s on one H100.", "RPBE single point of the cleaved cell, in our DFT code (72 atoms): 25 s on one H100.", "search for the perfect crystal's weakest flat cut, on the learned potential PET-MAD (42 atoms): 32 s on 8 vCPUs (AMD EPYC).", "r²SCAN relaxation and single point of the cleaved cell, in our DFT code (42 atoms): 29 s on one H100."]}